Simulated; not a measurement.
{"material": "amorphous B₇₄H₁₈N₈ at 2.446 g/cm³", "nominal_atomic_percent": {"B": 74.0, "H": 18.0, "N": 8.0}, "how_its_cells_were_made": "Learned potentials (NEPs) cooled 6 melts of about 113 atoms (starting temperature 2300 to 3400 K) at 5.1 to 21 K/ps, at the stated density. Of several coolings of each, the amorphous one of lowest energy was annealed by the learned potential PET-MAD. The amorphous ones were 6 from NEP89. VASP, in r²SCAN+rVV10 without spin, then relaxed each glass's atoms at 0 K. Springs hindered gas molecules from forming while it was hot. The density is an input. So fast a quench leaves far more dangling bonds than a real film has, and the composition may really crystallise or unmix.", "cell": "Number 2 of 6. One cell's values scatter about the glass's.", "atoms_in_the_cell": {"B": 84, "H": 21, "N": 9}, "structure": {"method": "A learned potential's quench, last relaxed in r²SCAN+rVV10 by our DFT code.", "cubic_cell_side_angstrom": 8.948, "positions_angstrom": {"B": [[2.88, 5.83, 5.24], [2.34, 1.79, 7.81], [4.96, 1.4, 4.38], [6.04, 4.3, 5.12], [1.29, 8.88, 2.55], [0.06, 1.74, 6.02], [7.14, 2.59, 8.94], [6.82, 7.22, 5.07], [7.7, 8.72, 2.63], [3.63, 2.04, 5.17], [3.84, 8.09, 8.71], [2.51, 7.11, 0.48], [5.04, 1.39, 7.69], [0.88, 3.7, 2.56], [5.82, 4.23, 6.84], [8.82, 4.95, 1.81], [4.04, 7.45, 3.47], [0.68, 2.24, 1.54], [3.67, 2.04, 6.86], [7.66, 7.16, 1.78], [6.38, 0.9, 5.08], [8.24, 1.41, 0.62], [4.55, 0.61, 0.16], [5.35, 8.04, 0.81], [0.3, 0.09, 5.23], [1.5, 0.33, 8.01], [2.68, 0.84, 3.07], [2.83, 0.59, 0.18], [1.43, 8.65, 0.72], [2.4, 8.0, 3.41], [5.41, 8.21, 2.71], [6.92, 7.68, 0.32], [8.32, 4.05, 3.3], [7.33, 1.96, 5.97], [4.81, 3.17, 4.39], [5.34, 0.65, 1.65], [1.66, 4.77, 8.7], [1.41, 7.72, 4.87], [8.37, 0.4, 6.77], [8.62, 4.71, 6.28], [8.3, 6.15, 5.3], [6.4, 0.82, 6.87], [7.81, 4.54, 4.79], [6.83, 7.51, 3.34], [0.87, 1.7, 4.61], [7.83, 7.54, 6.35], [6.36, 5.95, 2.59], [5.82, 5.75, 7.63], [7.24, 3.66, 6.18], [6.36, 2.45, 4.33], [0.01, 0.56, 3.55], [7.26, 6.78, 7.87], [6.63, 5.7, 4.31], [8.84, 2.82, 0.01], [7.11, 2.81, 2.87], [6.22, 3.41, 1.19], [6.44, 2.48, 7.46], [8.82, 0.23, 8.59], [4.38, 3.11, 1.69], [6.64, 1.72, 1.45], [3.1, 6.59, 2.14], [7.58, 5.05, 7.79], [0.85, 3.9, 0.89], [1.43, 3.24, 8.27], [3.74, 1.48, 1.64], [0.62, 1.78, 7.61], [7.15, 4.55, 2.05], [4.69, 0.74, 6.0], [4.7, 4.01, 0.16], [5.45, 6.27, 5.53], [4.9, 6.7, 2.13], [7.79, 4.24, 0.36], [1.98, 1.19, 1.57], [8.03, 1.4, 2.31], [4.36, 0.43, 3.17], [4.78, 3.13, 7.64], [8.7, 6.24, 7.04], [1.44, 7.33, 1.82], [7.32, 8.51, 7.72], [4.24, 6.68, 0.64], [7.44, 8.73, 4.41], [4.09, 3.53, 6.04], [8.95, 2.41, 3.25], [1.35, 6.53, 7.2]], "H": [[0.14, 6.45, 0.59], [2.14, 4.04, 5.79], [1.74, 8.61, 7.09], [4.41, 5.62, 4.06], [0.67, 4.09, 6.25], [5.37, 6.75, 6.73], [4.92, 4.67, 2.87], [3.87, 5.51, 8.06], [8.88, 7.05, 3.57], [3.37, 4.2, 3.14], [2.3, 5.43, 4.29], [0.9, 5.83, 3.96], [4.2, 8.61, 5.91], [3.6, 3.87, 0.89], [2.71, 5.52, 2.44], [2.33, 2.72, 3.77], [1.86, 4.03, 3.13], [3.91, 7.84, 7.57], [2.93, 7.53, 6.35], [2.72, 4.65, 7.07], [2.48, 2.62, 8.8]], "N": [[4.32, 3.83, 3.05], [0.42, 6.63, 4.35], [2.01, 6.1, 8.43], [0.13, 6.46, 1.61], [2.38, 1.83, 4.27], [2.17, 6.95, 6.01], [4.68, 5.54, 8.69], [4.19, 6.38, 4.69], [2.98, 4.54, 6.09]]}}, "density": {"method": "It's an input.", "g_per_cm3": 2.45}, "pressure": {"method": "The static pressure at that density, in r²SCAN+rVV10 by our DFT code.", "known_error": "It was within 1.5 GPa of VASP's in 19 films. It depends on the quench, and isn't a prediction of a deposited film's stress.", "caution": "Some of these results are doubtful; see the notes after them.", "gpa": 12.5, "notes_on_the_results": {"caution": ["At this density the quenched network is strongly compressed, so the values below aren't those of a film that is free of stress."]}}, "thermal_conductivity": {"method": "Calculated by the harmonic theory of Allen and Feldman, in r²SCAN+rVV10 without spin, by our plane-wave PAW DFT code. That relaxed the cell's atoms again at its volume, to 0.003 eV/Å, and found its force constants by perturbation theory, at 500 eV and the k-point (¼, ¼, ¼). They were interpolated to 4×4×4 wavevectors. The long-ranged forces of the Born charges are left out in this cell, where the filled and empty levels at that k-point, which may be a defect's, lie within 0.5 eV, and the levels there are smeared by 0.05 eV. A mode's diffusivity sums its couplings to the others by the heat flux, and we gave that sum's delta function a Gaussian's standard deviation of 2.3 meV, which is four spacings of the lower half of the modes. The modes have Bose–Einstein statistics, and the structure is frozen at every temperature. Anharmonicity, the long free paths of sound waves, any electrons' heat and a film's interfaces are left out.", "known_error": "It failed its check, and can read far too low. For 17 films of silicon nitride, silicon and carbon at room temperature, it gave a median 0.7 of the measured value, and 0.4 to 1.0 for eight in ten. It told them apart no better than one constant does. Hydrogenated silicon came out at a third of the measured value, and a bulk diamond-like carbon at under a tenth. Three carbon films read 0.8 to 1.5 at room temperature, and 0.4 to 0.9 at 100 K.", "cautions": ["Some of these results are doubtful; see the notes after them."], "at_300_k_w_per_m_k": 1.64, "along_x_y_and_z_at_300_k_w_per_m_k": [1.61, 1.63, 1.68], "by_temperature_w_per_m_k": {"100 K": 0.464, "150 K": 0.831, "200 K": 1.16, "250 K": 1.43, "300 K": 1.64, "400 K": 1.93, "500 K": 2.11, "600 K": 2.22}, "notes_on_the_results": {"cautions": ["In this cell, halving or doubling the Gaussian changes the value at 300 K by 12%.", "In this cell, halving or doubling the Gaussian changes the value at 100 K by 32%."]}}, "run_times": ["r²SCAN+rVV10 relaxation, perturbation theory and Allen–Feldman sums in our DFT code (114 atoms): 360 s on 16 vCPUs (AMD EPYC)."]}